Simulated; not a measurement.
{"formula": "Sr2ZnF6", "space_group": "P2_1/c", "property": "relaxed structure and formation energy", "method": {"name": "r²SCAN", "program": "dft", "known_error": "On oxides and halides in our tests, it missed measured formation enthalpies by 0.07 eV per atom and volumes by 1% on average. Its competing phases and elements may have used any of our builds. Put on one zero, their energies agreed within 0.13 meV per atom in nine of ten, but about one magnetic run in fifty ended in another state."}, "notes": ["A learned potential took the relaxation's first steps, and DFT finished it. No distortion of lower symmetry was looked for, except any that an order of spins or orbitals brings, so the crystal may be unstable against one.", "The hull is built from a list of measured and predicted phases of these elements, in the same method. Most of those were relaxed by a learned potential and then loosely by DFT, which in a few left the potential's cell as it was.", "A label such as F1 counts that element's sites, in the structure's order.", "The formation energy is relative to fcc Sr (ferromagnetic in r²SCAN, unlike the real metal; the moments lower that metal by about 8 meV per Sr atom), hcp Zn and F₂ molecules.", "Our list of phases has no other structure of this formula, so none was compared.", "The gap of a halide in r²SCAN is typically 25 to 35% too narrow, by our tests."], "structure": {"cell": {"a": 5.382, "b": 6.508, "c": 9, "beta": 122.34}, "sites": [["Sr", "4e", 0.281, 0.1032, 0.7403], ["Zn", "2a", 0, 0, 0], ["F", "4e", 0.128, 0.0445, 0.2481], ["F", "4e", 0.2017, 0.7148, 0.0631], ["F", "4e", 0.3653, 0.1487, 0.0508]], "relaxed_in": "r²SCAN", "before_relaxation": {"source": "a calculated one from the Alexandria database", "space_group": "P2_1/c", "cell": {"a": 5.579, "b": 6.531, "c": 9.235, "beta": 122.99}, "sites": [["Sr", "4e", 0.278, 0.1019, 0.7436], ["Zn", "2a", 0, 0, 0], ["F", "4e", 0.1154, 0.0484, 0.2445], ["F", "4e", 0.2043, 0.7116, 0.0652], ["F", "4e", 0.3632, 0.1494, 0.0545]]}}, "values": {"formation_energy_eV_per_atom": -3.64, "energy_above_hull_meV_per_atom": 50, "cohesive_energy_eV_per_atom": 4.79, "band_gap_eV": 6.12, "gap_is_direct": true, "least_direct_gap_eV": 6.12, "density_g_per_cm3": 4.42, "volume_Å3_per_atom": 14.8, "magnetic_order": "none", "dimensions_of_bonding": 3, "is_polar": false, "nearest_neighbours_Å": {"Zn–F": 1.97, "Sr–F": 2.45}, "neighbours": {"Sr": "8 F at 2.45 to 2.67 Å [1 more F at 3.27 Å]", "Zn": "6 F (2 at 1.97, 2 at 2.01 and 2 at 2.07 Å) [ZnF₆ octahedron, angles 86 to 94°]", "F1": "1 Zn at 1.97 Å and 2 Sr at 2.45 Å", "F2": "1 Zn at 2.07 Å and 3 Sr (1 at 2.51, 1 at 2.65 and 1 at 2.67 Å)", "F3": "1 Zn at 2.01 Å and 3 Sr (1 at 2.45, 1 at 2.56 and 1 at 2.60 Å)"}, "shortest_distances_of_other_pairs_Å": {"Sr–Zn": 3.18, "Sr–Sr": 3.96}, "lowest_mixture_of_other_formulas": [{"formula": "SrF2", "space_group": "Fm-3m", "share_of_atoms": 0.667, "formation_energy_eV_per_atom": -4.24, "structure_is_from": "the Materials Project"}, {"formula": "ZnF2", "space_group": "P4_2/mnm", "share_of_atoms": 0.333, "formation_energy_eV_per_atom": -2.591, "structure_is_from": "the Materials Project"}], "energy_above_that_mixture_meV_per_atom": 50}, "notes_on_the_results": {"notes": ["Through its 8 F, Sr shares a face with 1 Zn, edges with 4 Sr and 2 Zn, and corners with 6 Sr and 1 Zn. Through its 6 F, Zn shares faces with 2 Sr, edges with 4 Sr, and corners with 2 Sr.", "No moments survive from a start with parallel spins.", "The band gap is direct, at Γ."]}, "run_times": {"relaxation_and_ground_state": ["The learned potential PET-MAD, first guess at the structure, which DFT may not use (18 atoms): 11 s on 4 vCPUs (AMD EPYC).", "r²SCAN single point (18 atoms, 36 k-points, spin-polarised): 20 s on 4 vCPUs (AMD EPYC).", "r²SCAN single point (18 atoms, 144 k-points): 8 s on 16 vCPUs (AMD EPYC).", "r²SCAN relaxation (18 atoms, 36 k-points, 5 steps): 9 s on 16 vCPUs (AMD EPYC).", "r²SCAN single point with band energies (18 atoms, 36 k-points, bands at 66 k-points): 9 s on 16 vCPUs (AMD EPYC).", "r²SCAN single point with band energies (18 atoms, 36 k-points, bands at 5 k-points): 11 s on 4 vCPUs (AMD EPYC).", "Together these used 9.7 vCPU-minutes."]}}